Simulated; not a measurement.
{"material": "amorphous Sb₄₈Se₅₂", "family": "infrared chalcogenide glasses", "design": {"base": "Se", "second": "Sb", "second_percent": 48, "third": null, "third_percent": 0, "fourth": null, "fourth_percent": 0}, "nominal_atomic_percent": {"Sb": 48.0, "Se": 52.0}, "method": "One cell of this glass, which learned potentials quenched from the melt and DFT then relaxed. One cell's values scatter about the glass's. The melts were cooled under a load, which was chosen to bring six trial glasses near their measured densities. So fast a quench leaves more disorder than a real glass has, and the composition may really crystallise or unmix. VASP then calculated the cells in r²SCAN+rVV10 at one k-point, without spin. A cell counts as relaxed if no force is over 0.15 eV/Å. A learned potential proposes how the ions follow a strain or a field, and directions in which it slides are pinned. That can leave one cell's modulus a fifth too high. The moduli are Voigt's averages, an upper bound. Neighbours are counted within 0.4 Å of the sum of their covalent radii but not across four-membered rings, and their means are over the atoms. The mean bond length averages each kind of bond's median. The formation energy is from the elements' crystals and molecules, whose runs had their own cutoff and k-meshes, with no correction. The electrons' responses are plain r²SCAN's. The spectrum is of independent electrons on a finer mesh, with the empty bands raised by HSE06's shift. Tauc's line is fitted where α is 100,000 to 400,000 per cm. The index is at 1550 nm, from that spectrum alone. The index leaves out the defects' absorption, below the Tauc gap or under 0.25 eV in r²SCAN. A nearly gapless cell's index can be a fifth from the others'.", "check_against_measurements": {"summary": "Against measurements on chalcogenide films and glasses, this method's mean error, and its root-mean-square error in a change, were: density 3% low and 4% (32 cases, and 1 with no value); Young's modulus 14% low and 20% (32 cases); index 7% high and 11% (18 cases); dielectric constant κ 4% high and 24% (8 cases, and 2 with no value); Tauc gap 22% low and 29% (27 cases). Over amorphous materials of all sorts, they were 1% high and 2% for 50 bond lengths, and 1% high and 13% for 53 coordination numbers. Between like materials the Tauc gap did no better than predicting no change. There were too few cases to judge dielectric constant κ. No formation energy or thermal conductivity was compared.", "properties": {"density": {"bar": "met", "least_change_taken_as_resolved": "10%"}, "Young's modulus": {"bar": "missed, with an error in a change of 20%, against a bar of 13% and 44% for predicting no change", "least_change_taken_as_resolved": "22%"}, "refractive index": {"bar": "missed, with an error in a change of 11%, against a bar of 3.5% and 22% for predicting no change", "least_change_taken_as_resolved": "13%"}, "mean bond length": {"bar": "missed, with an error in a change of 2.7% among films, against a bar of 2% and 22% for predicting no change", "least_change_taken_as_resolved": "4%"}, "mean coordination number": {"bar": "missed, with an error in a change of 13% (15% among films), against a bar of 10% and 69% for predicting no change", "least_change_taken_as_resolved": "17%"}}, "failed": {"Tauc gap, between like materials": "an error in a change of 29%, against a bar of 9% and 24% for predicting no change"}}, "atoms_in_the_cell": {"Sb": 48, "Se": 52}, "density_g_per_cm3": 5.504, "youngs_modulus_gpa": 26.121, "mean_coordination": 2.62, "mean_bond_length_angstrom": 2.707, "formation_energy_ev_per_atom": -0.157, "bulk_modulus_gpa": 18.388, "shear_modulus_gpa": 10.339, "failures": [], "structure_from_the_learned_potential": {"cubic_cell_side_angstrom": 14.226, "positions_angstrom": {"Sb": [[2.412, 7.388, 0.304], [12.029, 2.324, 1.127], [4.968, 3.632, 13.292], [7.879, 3.696, 7.839], [11.403, 6.401, 8.217], [4.422, 0.402, 3.61], [6.071, 11.78, 8.934], [1.868, 10.987, 8.398], [4.337, 13.802, 0.432], [10.823, 8.344, 3.53], [13.114, 10.878, 10.953], [9.029, 10.513, 12.929], [7.724, 1.977, 1.851], [7.448, 13.641, 3.139], [8.042, 1.359, 5.288], [10.818, 13.928, 11.567], [2.807, 10.985, 12.492], [4.117, 10.437, 2.161], [5.783, 8.02, 7.717], [7.179, 7.751, 1.272], [11.322, 10.079, 6.853], [11.016, 8.997, 11.411], [8.726, 10.054, 9.546], [11.416, 12.646, 3.613], [9.287, 1.306, 8.945], [0.235, 10.315, 4.565], [0.867, 4.01, 12.216], [3.993, 4.72, 9.501], [1.955, 2.617, 6.569], [8.962, 4.076, 13.529], [5.525, 0.148, 6.636], [12.356, 6.027, 14.118], [14.171, 5.895, 3.665], [1.109, 7.5, 10.239], [2.997, 3.725, 2.578], [4.093, 7.275, 4.154], [10.393, 2.828, 4.23], [13.78, 4.725, 7.93], [3.864, 11.646, 4.969], [13.761, 0.774, 9.553], [9.113, 5.429, 9.878], [3.254, 0.593, 10.999], [9.607, 12.648, 1.378], [11.889, 1.019, 5.928], [8.487, 7.007, 4.781], [9.895, 4.897, 6.199], [0.106, 14.073, 13.759], [12.461, 8.887, 14.066]], "Se": [[4.455, 2.519, 7.235], [12.535, 8.056, 5.731], [3.03, 5.635, 11.816], [3.758, 13.091, 8.315], [6.238, 9.024, 3.405], [13.444, 0.472, 2.123], [1.542, 12.547, 4.212], [0.83, 0.279, 7.363], [6.864, 5.454, 13.002], [7.258, 9.196, 11.516], [1.683, 8.572, 2.483], [2.546, 1.61, 13.401], [9.668, 13.959, 6.734], [6.554, 1.505, 13.764], [13.368, 3.965, 5.274], [9.941, 3.312, 11.225], [13.193, 11.784, 6.368], [2.24, 12.134, 0.782], [8.0, 5.657, 2.615], [0.555, 8.962, 12.852], [4.467, 6.1, 1.775], [2.854, 9.618, 6.323], [4.3, 9.035, 13.702], [6.674, 11.559, 6.474], [13.807, 9.232, 8.879], [11.803, 2.407, 8.172], [5.394, 2.878, 10.836], [5.724, 2.667, 3.668], [8.448, 8.037, 7.85], [6.086, 11.866, 1.087], [11.683, 5.862, 2.484], [4.813, 12.8, 12.116], [9.363, 9.235, 1.396], [8.527, 12.757, 11.567], [5.651, 6.051, 6.047], [1.127, 13.166, 11.065], [9.818, 10.779, 4.774], [2.029, 1.561, 4.126], [9.947, 0.85, 0.342], [11.811, 12.645, 9.393], [12.963, 1.96, 12.813], [12.964, 10.949, 2.467], [2.575, 5.057, 4.748], [12.11, 12.416, 13.353], [1.57, 6.457, 7.771], [3.427, 9.666, 9.951], [13.379, 5.728, 10.911], [6.74, 0.161, 9.11], [0.617, 4.423, 1.601], [9.944, 6.438, 13.298], [1.437, 2.774, 9.99], [5.803, 6.571, 9.864]]}}, "structure_relaxed_by_dft": {"cubic_cell_side_angstrom": 14.426, "positions_angstrom": {"Sb": [[2.224, 7.497, 0.1], [12.1, 2.357, 0.969], [5.028, 3.727, 13.61], [8.295, 3.904, 7.832], [11.99, 6.603, 8.64], [4.232, 0.405, 3.955], [5.561, 11.916, 9.891], [1.903, 11.058, 8.366], [4.078, 13.984, 1.01], [11.051, 8.586, 3.389], [13.289, 11.118, 11.175], [8.939, 10.658, 12.854], [7.63, 2.017, 1.993], [7.563, 13.855, 3.317], [8.383, 1.303, 5.395], [10.896, 14.116, 11.492], [2.673, 11.263, 12.966], [4.266, 10.307, 2.594], [5.956, 7.769, 7.644], [7.291, 7.873, 1.268], [11.674, 10.153, 6.807], [11.178, 9.189, 11.635], [8.748, 10.167, 9.14], [11.598, 12.898, 3.755], [9.467, 1.357, 8.93], [0.323, 10.569, 4.559], [0.981, 3.768, 12.536], [4.045, 4.631, 9.698], [2.015, 2.614, 6.642], [8.992, 4.162, 13.698], [5.783, 0.13, 7.122], [12.424, 6.153, 14.207], [14.417, 6.237, 3.344], [1.177, 7.545, 10.264], [3.05, 3.892, 2.5], [4.246, 7.215, 4.244], [10.445, 2.912, 4.181], [14.045, 4.684, 7.951], [4.177, 11.47, 5.297], [14.034, 0.847, 9.672], [9.518, 5.509, 9.955], [3.26, 0.618, 11.315], [9.69, 12.928, 1.532], [12.433, 1.595, 5.861], [8.783, 7.094, 4.653], [10.311, 5.058, 6.074], [14.365, 14.239, 13.891], [12.547, 9.041, 14.225]], "Se": [[4.573, 2.431, 7.253], [12.947, 8.229, 5.649], [2.999, 5.594, 11.973], [3.828, 13.454, 8.58], [6.486, 9.122, 3.502], [13.561, 0.584, 2.021], [2.007, 12.749, 4.744], [0.862, 0.339, 7.423], [6.882, 5.554, 13.211], [7.298, 9.413, 11.199], [1.017, 8.463, 2.236], [2.422, 1.801, 13.674], [9.94, 14.216, 6.847], [6.536, 1.57, 14.077], [13.824, 3.875, 5.355], [9.941, 3.327, 11.418], [13.483, 11.974, 6.378], [2.068, 12.285, 1.032], [8.215, 5.774, 2.487], [0.454, 9.026, 12.979], [4.437, 6.267, 1.791], [2.859, 9.484, 6.427], [4.112, 9.181, 13.85], [6.837, 11.142, 7.652], [14.194, 9.495, 9.015], [12.054, 2.514, 8.274], [5.407, 2.861, 11.181], [5.622, 2.68, 3.642], [8.639, 7.894, 7.801], [5.81, 12.026, 1.395], [11.885, 6.055, 2.375], [4.653, 13.022, 12.608], [9.487, 9.337, 1.33], [8.663, 12.807, 11.383], [5.844, 5.852, 5.885], [1.077, 13.458, 11.202], [10.051, 10.941, 4.823], [1.951, 1.7, 4.127], [9.999, 0.838, 0.355], [12.053, 12.787, 9.488], [13.049, 1.934, 12.88], [13.216, 11.325, 2.54], [2.553, 5.185, 4.69], [12.188, 12.629, 13.415], [1.689, 6.472, 7.9], [3.623, 10.038, 10.1], [13.471, 6.096, 10.873], [6.946, 0.508, 9.388], [0.629, 4.54, 1.448], [10.017, 6.512, 13.37], [1.475, 2.764, 10.154], [6.001, 6.354, 9.828]]}}, "run_times": ["melt and quench on a learned NEP in LAMMPS, and an anneal on PET-MAD-S 1.6, 6 runs (100 atoms): 722 to 860 s each on 4 vCPUs (AMD EPYC, Intel Xeon).", "r²SCAN+rVV10 relaxation in VASP, 6 runs (100 atoms): 578 to 2,541 s each on 16 vCPUs (AMD EPYC, Intel Xeon).", "r²SCAN response to a field in VASP, 3 runs (100 atoms): 1,702 to 3,765 s each on 16 vCPUs (AMD EPYC).", "r²SCAN+rVV10 elastic constants in VASP, 5 runs (100 atoms): 539 to 1,120 s each on 16 vCPUs (AMD EPYC).", "HSE06 levels in VASP, 3 runs (100 atoms): 133 to 164 s each on 16 vCPUs (AMD EPYC).", "r²SCAN optical spectrum in VASP, 3 runs (100 atoms): 327 to 635 s each on 16 vCPUs (AMD EPYC, Intel Xeon).", "r²SCAN+rVV10 force constants in VASP, 2 runs (100 atoms): 392 to 449 s each on 16 vCPUs (AMD EPYC)."]}